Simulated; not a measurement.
{"formula": "MgCd2ZnSe4", "space_group": "I-4", "property": "refractive index and optical absorption", "method": {"name": "r²SCAN+rVV10 by independent particles, moved to HSE06's gap, without excitons, local fields, phonons or spin–orbit coupling", "program": "dft", "known_error": "In our tests on 54 crystals with direct gaps over 1.2 eV, it missed the refractive index measured below the gap by 3% on average, while Abbe numbers were about a quarter too high, and absorption near the edge was often only half the measured."}, "notes": ["The onsets share the error of HSE06's gap. In our tests on 150 semiconductors to which it gave 1 to 4 eV, HSE06 missed the measured gap by 0.3 eV on average, and was up to about 1 eV too narrow in ionic ones.", "The remaining notes are on the crystal's structure and ground state.", "The gap in r²SCAN+rVV10 is typically 20 to 30% too narrow, by our tests."], "caution": "Some of these results are doubtful; see the notes after them.", "structure": {"cell": {"a": 5.947, "c": 11.84}, "sites": [["Mg", "2a", 0, 0, 0], ["Cd", "2b", 0, 0, 0.5], ["Cd", "2c", 0, 0.5, 0.25], ["Zn", "2d", 0, 0.5, 0.75], ["Se", "8g", 0.2298, 0.258, 0.8716]], "relaxed_in": "r²SCAN+rVV10", "starting_structure": "a calculated one from the Open Quantum Materials Database"}, "values": {"refractive_index_at_long_wavelengths": 2.37, "electronic_permittivity": 5.62, "refractive_index_at_589_nm": 2.58, "refractive_index_at_589_nm_by_polarisation": {"across c": 2.59, "along c": 2.57}, "birefringence_at_long_wavelengths": 0.016, "birefringence_at_589_nm": 0.016, "abbe_number": null, "onset_of_direct_absorption_at_1_per_μm_eV": 2.26, "onset_above_band_gap_eV": 0.03, "onset_of_direct_absorption_at_10_per_μm_eV": 3.47, "direct_absorption_at_589_nm_per_μm": 0, "efficiency_of_an_ideal_solar_cell_0.5_μm_thick_by_direct_absorption_percent": 16.8}, "ground_state": {"method": "r²SCAN+rVV10", "program": "dft", "energy_above_hull_meV_per_atom": 12, "magnetic_order": "none"}, "notes_on_the_results": {"notes": ["Every transition is moved up by 0.50 eV, which makes the least direct gap 2.23 eV, as in HSE06. That is also its band gap.", "The transition across r²SCAN+rVV10's least direct gap, at Γ, is allowed: its Kane energy 2|p|²/m is 11 eV, as a mean over polarisations. That is summed over the 3 transitions within about 0.03 eV of the lowest.", "The polarisations' onsets lie close together: their spread, from where one reaches 1 per μm to where all do, is 0.01 eV.", "Up to 9 eV, the mean ε₂, smoothed, has peaks of 5.9 at 4.5 eV, 10 at 6.1 eV and 8.2 at 8.1 eV.", "The mean index rises by 0.1529 from 656 to 486 nm, for an Abbe number of 10.4, which doesn't count, since the crystal absorbs at or near those wavelengths.", "Sunlight (AM1.5G) offers 10.1 mA/cm² above the band gap of 2.23 eV, of which a film 500 nm thick on a mirror, with no reflection at its front, absorbs 9.5. With only the radiative loss of a perfect absorber with that gap, a film's efficiency would be 16.8%.", "Spin–orbit coupling, which is left out, narrows the least direct gap by 0.13 eV, and may move the onsets by as much. The absorption at 589 nm could then be much stronger."]}, "run_times": {"this_property": ["HSE06 single point (8 atoms, 4×4×4 k-mesh): 20 s on 16 vCPUs (AMD EPYC).", "r²SCAN+rVV10 single point with independent-particle optics, 2 runs (8 atoms, 75 k-points): 36 s (1 k-point for the optics, 15 empty bands) and 2.2 min (39 empty bands) on 4 vCPUs.", "Together these used 17 vCPU-minutes."]}}